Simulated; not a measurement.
{"formula": "AcSF", "space_group": "P4/nmm", "property": "self-trapping of a carrier as a small polaron", "of": {"carrier": "electron"}, "method": {"name": "r²SCAN supercell at one k-point, searched from several distortions in PBEsol, with the carrier's self-interaction avoided by taking its energy from an orbital of the distorted, neutral cell and its forces from a run with a twentieth of it", "program": "VASP 6.6.1, with our DFT code for the permittivities", "known_error": "In 34 cases in oxides and halides, of which only three were free holes, it agreed with measurement on whether a carrier traps itself."}, "notes": ["A starting distortion around a single atom was calculated for Ac, and for no other element.", "The values leave out spin–orbit coupling.", "The remaining notes are on the crystal's structure and ground state.", "The gap in r²SCAN is typically 20 to 30% too narrow, by our tests."], "structure": {"origin_choice": 2, "cell": {"a": 4.218, "c": 7.1}, "sites": [["Ac", "2c", 0.25, 0.25, 0.2299], ["S", "2c", 0.25, 0.25, 0.6566], ["F", "2a", 0.75, 0.25, 0]], "relaxed_in": "r²SCAN", "starting_structure": "a guess, made by putting other elements into another crystal's structure, and relaxing or resizing it with learned potentials"}, "values": {"trapping_energy_eV": 0.0}, "ground_state": {"method": "r²SCAN", "program": "our DFT code", "energy_above_hull_meV_per_atom": 0, "magnetic_order": "none"}, "notes_on_the_results": {"notes": ["The supercell has 48 atoms, and its images lie 11.0 Å apart. In that cell, at one mean-value k-point, away from Γ, VASP relaxed two starting distortions with PBEsol, in which none bound the electron, and then the likeliest of them with r²SCAN. In r²SCAN, at that k-point, the undistorted cell's lowest empty orbital is 90% on Ac, counting only what lies within spheres about the atoms, which would miss much of it if it is s-like.", "No self-trapped electron was found. From the likeliest starting structure it spread too far to count as localised in both functionals, even when the forces that it exerts on the atoms were artificially increased. So the trapping energy is given as 0. A large polaron, wider than the cell, isn't ruled out."]}, "run_times": {"this_property": ["Our DFT code, r²SCAN single point (6 atoms, 64 k-points): 4 s on 4 vCPUs (Intel Xeon).", "Our DFT code, r²SCAN DFPT Γ-point phonons, permittivity and Born charges with their ground state (6 atoms, 128 k-points, 128-point k-mesh for the field's response in a reduced basis, 864-point k-mesh for the sum of the electric susceptibility): 65 s on 16 vCPUs (Intel Xeon).", "pydefect, finite-size charge corrections: 3 s on 4 vCPUs (AMD EPYC)."]}}